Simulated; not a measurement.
{"material": "amorphous Si₆₆Al₁₂P₁₂Y₁₀ oxide", "family": "silicate glasses and oxynitrides", "design": {"base": "Si", "second": "Al", "second_percent": 12, "third": "Y", "third_percent": 10, "fourth": "P", "fourth_percent": 12, "nitrogen": 0}, "nominal_atomic_percent": {"Al": 4.07, "O": 66.1, "P": 4.07, "Si": 22.37, "Y": 3.39}, "method": "One cell of this glass, which learned potentials quenched from the melt and DFT then relaxed. One cell's values scatter about the glass's. Springs kept the hot anions from pairing. So fast a quench leaves more disorder than a real glass has, and the composition may really crystallise or unmix. VASP then calculated the cells in r²SCAN+rVV10 at one k-point, without spin. A learned potential proposes how the ions follow a strain or a field, and directions in which it slides are pinned. That can leave one cell's modulus a fifth too high. The moduli are Voigt's averages, an upper bound. Neighbours are counted within 1.32 times the cation's usual distance to its three nearest anions, and their means are over the cations. The mean bond length averages each kind of bond's median. The formation energy is from the elements' crystals and molecules, with no correction. The electrons' responses are plain r²SCAN's. The spectrum is of independent electrons on a finer mesh, with the empty bands raised by HSE06's shift. Tauc's line is fitted where α is 30,000 to 200,000 per cm, and no gap is given where it ends well below the cells' lowest transitions. The index is at 633 nm, from ε∞ in a finite field, with that spectrum's dispersion.", "check_against_measurements": {"summary": "Against measurements on dense films and bulk glasses of oxides and oxynitrides, this method's mean error, and its root-mean-square error in a change, were: density 1% low and 5% (45 cases); Young's modulus 18% low and 21% (29 cases); index 1% high and 3% (34 cases); dielectric constant κ 3% low and 37% (76 cases); Tauc gap 13% low and 23% (31 cases, and 1 with no value). Over amorphous materials of all sorts, they were 1% high and 2% for 50 bond lengths, and 1% high and 13% for 53 coordination numbers. No formation energy or thermal conductivity was compared.", "properties": {"density": {"bar": "met", "least_change_taken_as_resolved": "12%"}, "Young's modulus": {"bar": "missed, with an error in a change of 21% (23% among films), against a bar of 11% and 64% for predicting no change", "least_change_taken_as_resolved": "26%"}, "refractive index": {"bar": "missed, with an error in a change of 4.1% among films, against a bar of 3.5% and 19% for predicting no change", "least_change_taken_as_resolved": "7%"}, "dielectric constant κ": {"bar": "missed, with an error in a change of 37% (45% among films), against a bar of 15% and 90% for predicting no change", "least_change_taken_as_resolved": "57%"}, "Tauc gap": {"bar": "missed, with an error in a change of 23%, against a bar of 9% and 39% for predicting no change", "least_change_taken_as_resolved": "26%"}, "mean bond length": {"bar": "missed, with an error in a change of 2.7% among films, against a bar of 2% and 22% for predicting no change", "least_change_taken_as_resolved": "4%"}, "mean coordination number": {"bar": "missed, with an error in a change of 13% (15% among films), against a bar of 10% and 69% for predicting no change", "least_change_taken_as_resolved": "17%"}}}, "atoms_in_the_cell": {"Al": 3, "O": 65, "P": 4, "Si": 23, "Y": 3}, "density_g_per_cm3": 2.488, "youngs_modulus_gpa": 63.179, "mean_coordination": 4.182, "mean_bond_length_angstrom": 1.71, "formation_energy_ev_per_atom": -2.968, "bulk_modulus_gpa": 35.766, "shear_modulus_gpa": 26.203, "failures": [], "structure_from_the_learned_potential": {"cubic_cell_side_angstrom": 11.314, "positions_angstrom": {"Al": [[3.741, 9.558, 7.081], [9.691, 1.67, 8.634], [1.281, 5.575, 7.349]], "O": [[7.122, 4.95, 9.352], [6.693, 8.284, 5.074], [11.214, 6.255, 3.61], [0.38, 1.272, 0.57], [8.868, 7.373, 7.944], [11.221, 7.806, 1.653], [7.88, 10.259, 6.122], [1.143, 10.161, 1.32], [3.394, 2.566, 1.453], [9.45, 0.883, 7.122], [8.998, 0.708, 4.483], [4.701, 6.972, 10.394], [3.885, 8.395, 8.339], [0.857, 1.8, 5.959], [6.578, 8.11, 9.05], [4.512, 8.112, 3.757], [2.848, 9.043, 5.601], [8.725, 9.556, 9.269], [8.694, 7.224, 10.543], [8.703, 4.575, 11.139], [4.641, 1.374, 8.829], [4.501, 6.478, 1.594], [3.17, 11.157, 7.224], [0.035, 1.614, 3.567], [2.649, 2.017, 3.943], [4.574, 4.275, 9.73], [7.738, 10.402, 0.192], [5.214, 0.016, 0.092], [7.149, 1.519, 6.213], [5.942, 10.761, 4.742], [1.02, 3.938, 4.236], [6.339, 3.671, 5.046], [11.059, 8.73, 7.345], [0.711, 3.948, 7.091], [3.733, 10.515, 3.415], [2.346, 5.79, 2.88], [6.781, 6.216, 0.618], [8.896, 3.224, 9.04], [4.433, 3.987, 3.404], [10.387, 10.274, 11.14], [0.14, 5.004, 1.286], [6.9, 2.821, 10.653], [11.131, 6.324, 7.947], [2.375, 7.748, 0.967], [5.525, 9.599, 6.819], [5.792, 8.703, 0.659], [9.044, 0.781, 9.921], [5.978, 3.581, 7.56], [2.512, 2.353, 7.682], [2.674, 5.261, 0.16], [11.085, 10.401, 4.529], [5.258, 6.147, 7.992], [1.858, 8.638, 3.322], [1.579, 6.153, 5.609], [2.376, 3.138, 10.25], [0.14, 1.921, 8.421], [2.402, 5.435, 8.692], [4.847, 5.981, 5.279], [5.087, 1.441, 3.188], [10.119, 11.177, 2.2], [6.409, 6.009, 3.551], [10.055, 7.162, 5.789], [6.272, 10.539, 2.323], [4.585, 1.881, 6.205], [9.178, 6.294, 1.716]], "P": [[1.027, 2.5, 7.35], [10.276, 7.414, 7.272], [7.906, 3.77, 10.058], [6.513, 9.711, 5.703]], "Si": [[5.223, 11.165, 3.328], [8.178, 8.06, 9.25], [8.958, 10.617, 10.469], [6.225, 10.278, 0.711], [5.504, 4.808, 4.286], [8.352, 6.112, 0.351], [5.069, 7.497, 8.902], [6.014, 2.637, 6.255], [8.427, 0.565, 5.985], [10.388, 0.273, 3.731], [10.777, 6.254, 2.004], [1.276, 8.634, 1.737], [2.951, 4.612, 9.949], [3.262, 9.097, 4.036], [1.153, 2.347, 4.439], [11.171, 11.134, 0.944], [5.626, 7.165, 4.426], [1.27, 5.529, 4.126], [3.874, 2.509, 2.984], [5.477, 7.147, 0.492], [5.679, 4.736, 8.609], [2.918, 6.282, 1.412], [3.775, 1.281, 7.519]], "Y": [[0.375, 8.541, 5.215], [1.273, 3.161, 0.781], [4.749, 1.996, 10.803]]}}, "structure_relaxed_by_dft": {"cubic_cell_side_angstrom": 11.293, "positions_angstrom": {"Al": [[3.709, 9.535, 7.08], [9.687, 1.668, 8.622], [1.266, 5.574, 7.344]], "O": [[7.11, 4.944, 9.318], [6.689, 8.273, 5.068], [11.202, 6.266, 3.609], [0.365, 1.285, 0.558], [8.823, 7.353, 7.918], [11.203, 7.815, 1.65], [7.853, 10.232, 6.14], [1.163, 10.162, 1.309], [3.396, 2.559, 1.44], [9.452, 0.872, 7.113], [8.971, 0.678, 4.476], [4.684, 6.934, 10.382], [3.848, 8.388, 8.35], [0.868, 1.795, 5.959], [6.547, 8.101, 9.044], [4.513, 8.109, 3.753], [2.834, 9.022, 5.596], [8.704, 9.545, 9.234], [8.677, 7.221, 10.521], [8.688, 4.57, 11.106], [4.666, 1.383, 8.799], [4.498, 6.459, 1.612], [3.155, 11.139, 7.224], [0.024, 1.601, 3.573], [2.642, 2.012, 3.927], [4.56, 4.265, 9.698], [7.738, 10.356, 0.196], [5.213, 0.019, 0.105], [7.14, 1.507, 6.22], [5.935, 10.744, 4.745], [1.006, 3.929, 4.23], [6.341, 3.65, 5.013], [11.014, 8.693, 7.313], [0.723, 3.944, 7.085], [3.723, 10.508, 3.415], [2.347, 5.784, 2.891], [6.769, 6.19, 0.618], [8.887, 3.221, 9.016], [4.412, 3.985, 3.403], [10.383, 10.249, 11.101], [0.165, 5.018, 1.29], [6.892, 2.827, 10.623], [11.072, 6.293, 7.919], [2.38, 7.731, 0.957], [5.489, 9.562, 6.801], [5.772, 8.679, 0.655], [9.024, 0.786, 9.91], [5.963, 3.585, 7.523], [2.521, 2.359, 7.673], [2.683, 5.236, 0.175], [11.067, 10.364, 4.515], [5.235, 6.148, 7.966], [1.86, 8.622, 3.308], [1.574, 6.147, 5.612], [2.357, 3.134, 10.223], [0.153, 1.923, 8.413], [2.382, 5.45, 8.691], [4.843, 5.97, 5.271], [5.092, 1.445, 3.182], [10.1, 11.145, 2.185], [6.408, 6.001, 3.535], [9.997, 7.126, 5.766], [6.267, 10.501, 2.328], [4.574, 1.874, 6.176], [9.17, 6.287, 1.711]], "P": [[1.039, 2.5, 7.343], [10.224, 7.383, 7.243], [7.893, 3.771, 10.024], [6.492, 9.692, 5.704]], "Si": [[5.221, 11.146, 3.326], [8.149, 8.051, 9.226], [8.946, 10.593, 10.443], [6.222, 10.247, 0.715], [5.502, 4.798, 4.272], [8.341, 6.106, 0.349], [5.039, 7.485, 8.894], [6.008, 2.627, 6.23], [8.415, 0.553, 5.987], [10.362, 0.258, 3.72], [10.767, 6.264, 2.002], [1.29, 8.632, 1.724], [2.94, 4.609, 9.932], [3.255, 9.087, 4.034], [1.148, 2.337, 4.433], [11.157, 11.115, 0.932], [5.626, 7.155, 4.415], [1.269, 5.517, 4.127], [3.871, 2.504, 2.975], [5.465, 7.122, 0.499], [5.662, 4.735, 8.575], [2.916, 6.264, 1.422], [3.778, 1.282, 7.502]], "Y": [[0.355, 8.493, 5.182], [1.269, 3.162, 0.78], [4.746, 1.992, 10.783]]}}, "run_times": ["melt and quench on the learned potential PET-MAD-S 1.6, 6 runs (98 to 104 atoms): 3,585 to 5,702 s each on 4 vCPUs (AMD EPYC, Intel Xeon).", "r²SCAN+rVV10 relaxation in VASP, 6 runs (98 to 104 atoms): 243 to 641 s each on 16 vCPUs (AMD EPYC, Intel Xeon).", "r²SCAN response to a field in VASP, 4 runs (100 to 104 atoms): 834 to 1,416 s each on 16 vCPUs (AMD EPYC, Intel Xeon).", "r²SCAN+rVV10 force constants in VASP, 4 runs (100 to 104 atoms): 416 to 801 s each on 16 vCPUs (AMD EPYC, Intel Xeon).", "r²SCAN+rVV10 elastic constants in VASP, 5 runs (98 to 104 atoms): 675 to 1,684 s each on 16 vCPUs (AMD EPYC, Intel Xeon).", "HSE06 levels in VASP, 4 runs (100 to 104 atoms): 197 to 230 s each on 16 vCPUs (AMD EPYC).", "r²SCAN optical spectrum in VASP, 4 runs (100 to 104 atoms): 463 to 873 s each on 16 vCPUs (AMD EPYC).", "r²SCAN response to a field in VASP (again, by damped steps, as the Born charges had missed their sum rule) (103 atoms): 3,661 s on 16 vCPUs (AMD EPYC).", "r²SCAN+rVV10 elastic constants in VASP, with no result: 1,055 s on 16 vCPUs (AMD EPYC)."]}